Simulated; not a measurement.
{"formula": "NdN", "space_group": "Fm-3m", "property": "an insulator's band gap by Slater's half-occupation idea, a semilocal stand-in for GW", "method": {"name": "the DFT-1/2 method, starting from the crystal as relaxed in r²SCAN", "program": "VASP 6.6.1; Quantum ESPRESSO 7.5 for the free atoms' tabulated potentials", "run_in": "PBEsol-1/2", "in_general": "Ferreira, Marques and Teles's method (2008) adds to PBEsol the change in an atom's potential on losing half an electron, cut off to give the widest gap. It is self-consistent, without spin–orbit coupling. Quantum ESPRESSO's atomic code gives that change in the potential, and VASP the levels. Our own scripts trim the change, add it to the PAW data, choose the shells and radii, and find the band edges.", "caveats": ["Its base functional and its rule for d shells were kept here partly because the alternatives overshot measured gaps further, and this crystal may have been among those compared.", "Our PAW files hold the 4f electrons of Nd in the core, as those of a trivalent ion, so its 4f moments and levels are left out unless a method treats that shell by name."]}, "structure": {"cell": {"a": 5.156}, "sites": [["Nd", "4a", 0, 0, 0], ["N", "4b", 0.5, 0.5, 0.5]], "relaxed_in": "r²SCAN", "starting_structure": "a measured one from the Crystallography Open Database"}, "values": {"band_gap_in_PBEsol-1/2_in_eV": 1.59, "excess_of_the_least_direct_gap_over_the_band_gap_in_PBEsol-1/2_in_eV": 0}, "notes_on_the_results": {"notes": ["Band gap in PBEsol-1/2, by VASP, on the structure that r²SCAN gave: 1.59 eV, direct, at X.", "In plain PBEsol, the valence top's projection on the atoms' orbitals is 96% N p. Half an electron was taken from N 2p.", "The radius was scanned on a coarser k-mesh, where plain PBEsol gives no gap, and its bands overlap by at least 0.07 eV. With N 2p's potential cut off at 1.55, 1.82 and 2.13 Å, the gap is 1.48, 1.57 and 1.17 eV, so 1.73 Å was taken, at the peak of a curve through those.", "With the correction, the projection is 90% N p at the valence top, and 98% Nd d at the conduction bottom.", "Band gap in r²SCAN itself, by our DFT code in the ground state: 0.12 eV, indirect, from Γ to X."]}, "run_times": {"this_calculation": ["VASP, PBEsol-1/2 ground state and band-edge search, with the coarser runs that choose the correction (2 atoms, 8×8×8 k-mesh): 20 s on 16 vCPUs (AMD EPYC)."]}}